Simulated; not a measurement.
{"formula": "Co2FeSi", "space_group": "P4/mmm", "property": "magnetocrystalline anisotropy and orbital moments", "method": {"name": "r²SCAN with spin–orbit coupling, in the projected form, by second variation, summed by tetrahedra", "program": "dft", "known_error": "On 20 ferromagnetic metals in our tests, given their measured structures and orders, it had the measured easy direction for 16 and the anisotropy constant within a factor of two for 10, but another order can reverse its sign. r²SCAN has no unique form for spins that can tilt. On 60 random magnets with small cells, in the DFT code but with smearing, older PAW data and coarser k-meshes, the spin–orbit part in its multicollinear form, which we trust less, differed from the projected form's by a median of 21%, and had the other sign for 6. In the projected form, second variation came within 10% of self-consistent runs for 56 of the 58 of those that had both."}, "notes": ["The anisotropy field is 2K/M, the magnetic hardness is √(K/μ₀M²), and the bound on the energy product is for a coercivity as large as that field.", "The anisotropy is for 0 K, and includes the dipolar energy. We haven't tested the orbital moments against measurements.", "The remaining notes are on the crystal's structure and ground state.", "r²SCAN puts the magnetic metals Cr, Fe and Co too low in energy beside many of their compounds, so one that has been made can seem unstable, most of all where that element is among its competing phases.", "r²SCAN can give a metal moments that are too large, or that the real one lacks, and can choose the wrong order."], "structure": {"cell": {"a": 2.823, "c": 5.518}, "sites": [["Co", "2g", 0, 0, 0.2575], ["Fe", "1c", 0.5, 0.5, 0], ["Si", "1d", 0.5, 0.5, 0.5]], "relaxed_in": "r²SCAN", "starting_structure": "a calculated one from the Alexandria database"}, "values": {"anisotropy_constant_MJ_per_m3": 0.4, "anisotropy_energy_meV_per_magnetic_atom": 0.036, "easy_axis": "c", "direction_is_clear_of_the_k_point_error": true, "anisotropy_field_T": 0.64, "magnetic_hardness_parameter": 0.46, "bound_on_the_energy_product_kJ_per_m3": 462, "spin_magnetisation_T": 1.55, "orbital_moments_μB": {"spins along c": {"Co": 0.04, "Fe": 0.051, "Si": -0.003}, "spins along a": {"Co": 0.04, "Fe": 0.047, "Si": -0.003}}}, "measured": ["Measured on Co2FeSi (L21, Fm-3m): saturation magnetisation 1.508 T.", "Measured on Co2FeSi (Fm-3m): saturation magnetisation 1.546 T (bulk)."], "ground_state": {"method": "r²SCAN", "program": "dft", "energy_above_hull_meV_per_atom": 114, "magnetic_order": "ferromagnetic"}, "notes_on_the_results": {"notes": ["Spin–orbit coupling is added to the collinear state by second variation. In r²SCAN the spin moments within atomic spheres are Co 1.49, Fe 3.17, Si −0.03 μB. The magnetic atoms are taken to be those of Co and Fe.", "The easy axis is c. Spins at right angles to it, along a, cost 0.0361 meV per magnetic atom more, so K = 0.395 MJ/m³, to within about 0.024 from the k-points and how they are summed.", "In meV per magnetic atom, the energy along a less that along c is made of +0.059 from spin–orbit coupling in second variation with smearing, +0.003 from removing the smearing and −0.026 from the dipolar fields between the atoms (without a sample's shape). Half the change in each element's spin–orbit energy is Co +0.019, Fe +0.039, Si +0.001. That splits what two elements cause together equally between them, and would add up to the first part if second order were exact.", "Orbital moments are means over a site's atoms, projected on orthogonalised (Löwdin) atomic orbitals, in second variation, and positive where parallel to the atom's spin.", "The dipolar part is summed over the spin density of the run without spin–orbit coupling. It leaves out each atom's field on itself, taking an atom to be all the points that lie nearest to it.", "In its projected form, r²SCAN sees the spin density only along the direction that is being tested, so a tilt of the spins away from that direction has no exchange field.", "The finest k-mesh has 9,464 points. The directions' energies are summed on it by tetrahedra, which have no smearing but converge more slowly with the k-mesh. The density, the spin and orbital moments and the elements' shares have a Gaussian smearing of 0.1 eV. The PAW data and the cutoff, of 561 eV, are the defaults of the DFT code.", "The remaining notes are on the crystal's structure and ground state.", "The crystal lies 114 meV per atom above another structure of this formula, one from the Materials Project in space group Fm-3m."]}, "run_times": {"this_property": ["r²SCAN single point (4 atoms, 1,183 k-points, spin-polarised): 25 s on 4 vCPUs (Intel Xeon).", "NumPy and SciPy, dipolar sum over the spin density: 3 s on 4 vCPUs (Intel Xeon).", "r²SCAN single point with force-theorem magnetic anisotropy, continued from the converged state (4 atoms, 1,183 k-points, 9,464-point k-mesh for the non-self-consistent bands, spin-polarised): 3.1 min on 4 vCPUs (Intel Xeon).", "Together these used 14 vCPU-minutes."]}}